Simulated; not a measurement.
{"series": "Core levels of the products of the adsorption of H2S and the thiols, RSH, on bare Co(0001)", "what_changes": "the group R", "about": "These values are gathered from the members' own records, and the series may have further members that aren't given here. A pair of members is compared in the methods that have both. The methods disagree on it if two put it in opposite orders, each by more than any stated margin, and it's otherwise too close to tell if one is within that margin. Signs are counted likewise. A percentage is null where the mean size is within the margin. Agreement between methods doesn't show that they're right.", "quantities": [{"quantity": "S 2p3/2 binding energy from the Fermi level, in eV", "methods_and_checks": ["Plane-wave PAW DFT in VASP 6.6.1, as the difference of total energies with and without a core hole, corrected on a surface for the hole's periodic images. Each functional takes the same structure, which r²SCAN+rVV10 in our DFT code relaxed, mostly from a learned potential's proposal. Each element's binding energies are tied to one measured line, so the functionals' agreement on their size shows little, and it's their changes between members that test them. The runs have a frozen core, and on our test molecules r²SCAN's 2p shifts of Al, Si, P and S were on average 6 to 7% larger than all-electron PySCF's, by up to 0.6 eV, and some metals' were off by as large a share or more. A small shift whose initial- and final-state parts nearly cancel can be off by a larger one. A member with unlike atoms of an element gives the sort that its note names. Unless the quantity names an element, that atom can be of another element from one member to the next, as the one that binds comes first. Outside metals each face has its own zero, its vacuum level, so a change of binding energy between faces includes that of their potentials, and spectra wouldn't show it as it stands. Members can differ in their site and coverage, and their own records have the known errors."], "members": [{"member": "H2S", "note": "2p3/2 of S, bonded to 3 Co of the surface", "r²SCAN": 160.8, "RPBE": 160.99, "PBEsol": 161.12}, {"member": "MeSH", "note": "2p3/2 of S in CH3S, bonded to C, and to 3 Co of the surface; its sort is unchecked against measurements", "r²SCAN": 162.32, "RPBE": 162.34, "PBEsol": 162.42}, {"member": "EtSH", "note": "2p3/2 of S in C2H5S, bonded to C, and to 3 Co of the surface; its sort is unchecked against measurements", "r²SCAN": 162.17, "RPBE": 162.25, "PBEsol": 162.32}, {"member": "BuSH", "note": "2p3/2 of S in C4H9S, bonded to C, and to 3 Co of the surface; its sort is unchecked against measurements", "r²SCAN": 162.04, "RPBE": 162.13, "PBEsol": 162.21}, {"member": "PhSH", "note": "2p3/2 of S in C6H5S, bonded to C, and to 2 Co of the surface; its sort is unchecked against measurements", "r²SCAN": 162.29, "RPBE": 162.33, "PBEsol": 162.38}], "agreement": {"margin": 0.1, "all methods": {"on_each_member's_sign": {"agree": 5, "disagree": 0}, "on_each_pair's_order": {"agree": 7, "disagree": 0, "too_close_to_tell": 3}}, "RPBE against r²SCAN": {"on_each_member's_sign": {"agree": 5, "disagree": 0}, "on_each_pair's_order": {"agree": 7, "disagree": 0, "too_close_to_tell": 3}, "mean_difference": 0.084, "mean_absolute_difference_as_percent_of_the_mean_size": 0.1, "mean_absolute_difference_in_changes_between_members_as_percent_of_their_mean_size": 11.9}, "PBEsol against r²SCAN": {"on_each_member's_sign": {"agree": 5, "disagree": 0}, "on_each_pair's_order": {"agree": 7, "disagree": 0, "too_close_to_tell": 3}, "mean_difference": 0.166, "mean_absolute_difference_as_percent_of_the_mean_size": 0.1, "mean_absolute_difference_in_changes_between_members_as_percent_of_their_mean_size": 16.1}}}, {"quantity": "shift of the named atom's line from the free molecule's, in eV", "methods_and_checks": ["Plane-wave PAW DFT in VASP 6.6.1, as the difference of total energies with and without a core hole, corrected on a surface for the hole's periodic images. Each functional takes the same structure, which r²SCAN+rVV10 in our DFT code relaxed, mostly from a learned potential's proposal. Each element's binding energies are tied to one measured line, so the functionals' agreement on their size shows little, and it's their changes between members that test them. The runs have a frozen core, and on our test molecules r²SCAN's 2p shifts of Al, Si, P and S were on average 6 to 7% larger than all-electron PySCF's, by up to 0.6 eV, and some metals' were off by as large a share or more. A small shift whose initial- and final-state parts nearly cancel can be off by a larger one. A member with unlike atoms of an element gives the sort that its note names. Unless the quantity names an element, that atom can be of another element from one member to the next, as the one that binds comes first. Outside metals each face has its own zero, its vacuum level, so a change of binding energy between faces includes that of their potentials, and spectra wouldn't show it as it stands. Members can differ in their site and coverage, and their own records have the known errors."], "members": [{"member": "H2S", "note": "2p3/2 of S, bonded to 3 Co of the surface; counted from free H2S's S bonded to 2 H", "r²SCAN": -4.38, "RPBE": -4.43, "PBEsol": -3.98}, {"member": "MeSH", "note": "2p3/2 of S in CH3S, bonded to C, and to 3 Co of the surface; counted from free MeSH's S bonded to H and C; its sort is unchecked against measurements", "r²SCAN": -2.13, "RPBE": -2.33, "PBEsol": -1.98}, {"member": "EtSH", "note": "2p3/2 of S in C2H5S, bonded to C, and to 3 Co of the surface; counted from free EtSH's S bonded to H and C; its sort is unchecked against measurements", "r²SCAN": -1.99, "RPBE": -2.13, "PBEsol": -1.79}, {"member": "BuSH", "note": "2p3/2 of S in C4H9S, bonded to C, and to 3 Co of the surface; counted from free BuSH's S bonded to H and C; its sort is unchecked against measurements", "r²SCAN": -1.99, "RPBE": -2.1, "PBEsol": -1.78}, {"member": "PhSH", "note": "2p3/2 of S in C6H5S, bonded to C, and to 2 Co of the surface; counted from free PhSH's S bonded to H and C; its sort is unchecked against measurements", "r²SCAN": -2.1, "RPBE": -2.24, "PBEsol": -1.96}], "agreement": {"margin": 0.1, "all methods": {"on_each_member's_sign": {"agree": 5, "disagree": 0}, "on_each_pair's_order": {"agree": 8, "disagree": 0, "too_close_to_tell": 2}}, "RPBE against r²SCAN": {"on_each_member's_sign": {"agree": 5, "disagree": 0}, "on_each_pair's_order": {"agree": 8, "disagree": 0, "too_close_to_tell": 2}, "mean_difference": -0.128, "mean_absolute_difference_as_percent_of_the_mean_size": 5.1, "mean_absolute_difference_in_changes_between_members_as_percent_of_their_mean_size": 6.7}, "PBEsol against r²SCAN": {"on_each_member's_sign": {"agree": 5, "disagree": 0}, "on_each_pair's_order": {"agree": 8, "disagree": 0, "too_close_to_tell": 2}, "mean_difference": 0.22, "mean_absolute_difference_as_percent_of_the_mean_size": 8.7, "mean_absolute_difference_in_changes_between_members_as_percent_of_their_mean_size": 11.8}}}, {"quantity": "shift from the substrate's own line, of a surface atom that the species has changed, in eV", "methods_and_checks": ["Plane-wave PAW DFT in VASP 6.6.1, as the difference of total energies with and without a core hole, corrected on a surface for the hole's periodic images. Each functional takes the same structure, which r²SCAN+rVV10 in our DFT code relaxed, mostly from a learned potential's proposal. Each element's binding energies are tied to one measured line, so the functionals' agreement on their size shows little, and it's their changes between members that test them. The runs have a frozen core, and on our test molecules r²SCAN's 2p shifts of Al, Si, P and S were on average 6 to 7% larger than all-electron PySCF's, by up to 0.6 eV, and some metals' were off by as large a share or more. A small shift whose initial- and final-state parts nearly cancel can be off by a larger one. A member with unlike atoms of an element gives the sort that its note names. Unless the quantity names an element, that atom can be of another element from one member to the next, as the one that binds comes first. Outside metals each face has its own zero, its vacuum level, so a change of binding energy between faces includes that of their potentials, and spectra wouldn't show it as it stands. Members can differ in their site and coverage, and their own records have the known errors."], "members": [{"member": "H2S", "note": "2p3/2 of surface Co bonded to 9 Co, and to S of the species; its own record has a doubt", "r²SCAN": -0.02, "RPBE": -0.04, "PBEsol": -0.05}, {"member": "MeSH", "note": "2p3/2 of surface Co bonded to 9 Co, and to S of the species; its own record has a doubt; its sort is unchecked against measurements", "r²SCAN": -0.11, "RPBE": -0.13, "PBEsol": -0.14}, {"member": "EtSH", "note": "2p3/2 of surface Co bonded to 9 Co, and to S of the species; its own record has a doubt; its sort is unchecked against measurements", "r²SCAN": -0.09, "RPBE": -0.11, "PBEsol": -0.12}, {"member": "BuSH", "note": "2p3/2 of surface Co bonded to 9 Co, and to S of the species; its own record has a doubt; its sort is unchecked against measurements", "r²SCAN": -0.13, "RPBE": -0.17, "PBEsol": -0.18}, {"member": "PhSH", "note": "2p3/2 of surface Co bonded to 9 Co, and to C of the species; its own record has a doubt; its sort is unchecked against measurements", "r²SCAN": -0.09, "RPBE": -0.18, "PBEsol": -0.19}], "agreement": {"margin": 0.1, "all methods": {"on_each_member's_sign": {"agree": 2, "disagree": 0, "too_close_to_tell": 3}, "on_each_pair's_order": {"agree": 1, "disagree": 0, "too_close_to_tell": 9}}, "RPBE against r²SCAN": {"on_each_member's_sign": {"agree": 2, "disagree": 0, "too_close_to_tell": 3}, "on_each_pair's_order": {"agree": 1, "disagree": 0, "too_close_to_tell": 9}, "mean_difference": -0.038, "mean_absolute_difference_as_percent_of_the_mean_size": null, "mean_absolute_difference_in_changes_between_members_as_percent_of_their_mean_size": null}, "PBEsol against r²SCAN": {"on_each_member's_sign": {"agree": 2, "disagree": 0, "too_close_to_tell": 3}, "on_each_pair's_order": {"agree": 1, "disagree": 0, "too_close_to_tell": 9}, "mean_difference": -0.048, "mean_absolute_difference_as_percent_of_the_mean_size": null, "mean_absolute_difference_in_changes_between_members_as_percent_of_their_mean_size": null}}}, {"quantity": "C 1s binding energy from the Fermi level, in eV", "methods_and_checks": ["Plane-wave PAW DFT in VASP 6.6.1, as the difference of total energies with and without a core hole, corrected on a surface for the hole's periodic images. Each functional takes the same structure, which r²SCAN+rVV10 in our DFT code relaxed, mostly from a learned potential's proposal. Each element's binding energies are tied to one measured line, so the functionals' agreement on their size shows little, and it's their changes between members that test them. The runs have a frozen core, and on our test molecules r²SCAN's 2p shifts of Al, Si, P and S were on average 6 to 7% larger than all-electron PySCF's, by up to 0.6 eV, and some metals' were off by as large a share or more. A small shift whose initial- and final-state parts nearly cancel can be off by a larger one. A member with unlike atoms of an element gives the sort that its note names. Unless the quantity names an element, that atom can be of another element from one member to the next, as the one that binds comes first. Outside metals each face has its own zero, its vacuum level, so a change of binding energy between faces includes that of their potentials, and spectra wouldn't show it as it stands. Members can differ in their site and coverage, and their own records have the known errors."], "members": [{"member": "MeSH", "note": "1s of C in CH3S, bonded to 3 H and S; its sort is unchecked against measurements", "r²SCAN": 284.95, "RPBE": 284.79, "PBEsol": 284.77}, {"member": "EtSH", "note": "1s of C in C2H5S, bonded to 2 H, C and S; its sort is unchecked against measurements", "r²SCAN": 284.9, "RPBE": 284.84, "PBEsol": 284.85}, {"member": "BuSH", "note": "1s of C in C4H9S, bonded to 2 H, C and S; its sort is unchecked against measurements", "r²SCAN": 284.69, "RPBE": 284.63, "PBEsol": 284.65}, {"member": "PhSH", "note": "1s of C in C6H5S, bonded to H and 2 C, and to Co of the surface; the mean of 2 at 284.29 and 2 at 284.67 in r²SCAN; its sort is unchecked against measurements", "r²SCAN": 284.48, "RPBE": 284.48, "PBEsol": 284.55}], "agreement": {"margin": 0.1, "all methods": {"on_each_member's_sign": {"agree": 4, "disagree": 0}, "on_each_pair's_order": {"agree": 4, "disagree": 0, "too_close_to_tell": 2}}, "RPBE against r²SCAN": {"on_each_member's_sign": {"agree": 4, "disagree": 0}, "on_each_pair's_order": {"agree": 5, "disagree": 0, "too_close_to_tell": 1}, "mean_difference": -0.07, "mean_absolute_difference_as_percent_of_the_mean_size": 0.0, "mean_absolute_difference_in_changes_between_members_as_percent_of_their_mean_size": 29.6}, "PBEsol against r²SCAN": {"on_each_member's_sign": {"agree": 4, "disagree": 0}, "on_each_pair's_order": {"agree": 4, "disagree": 0, "too_close_to_tell": 2}, "mean_difference": -0.05, "mean_absolute_difference_as_percent_of_the_mean_size": 0.0, "mean_absolute_difference_in_changes_between_members_as_percent_of_their_mean_size": 46.9}}}]}